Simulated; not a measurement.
{"formula": "Ca5PdIn4", "space_group": "P4/mmm", "property": "Bader charges", "method": {"name": "r²SCAN, with Bader's analysis of the density", "program": "our DFT code", "known_error": "In our tests on over 100 crystals, our DFT code's and VASP's mean charges of an element differed by 0.01 e in the median, and by about 0.3 e at most, in perchlorates, where our DFT code's match a calculation with all the electrons."}, "notes": ["Sites are numbered by element in the order of the structure's list, and are given only where an element's atoms differ by 0.05 e or more.", "A Bader charge is not an oxidation state: in a salt it's usually smaller, and in an alloy it also counts how the atoms share the space.", "Our own script averages the atoms' charges, and gives any maximum of the density on a bond between two like atoms of a non-metal or metalloid to those atoms.", "Electrons between the atoms, as in an electride, count as an atom's unless the density has a maximum there."], "structure": {"cell": {"a": 3.733, "c": 19.236}, "sites": [["Ca", "1a", 0, 0, 0], ["Ca", "2g", 0, 0, 0.2079], ["Ca", "2g", 0, 0, 0.4137], ["Pd", "1d", 0.5, 0.5, 0.5], ["In", "2h", 0.5, 0.5, 0.1046], ["In", "2h", 0.5, 0.5, 0.3108]], "relaxed_in": "r²SCAN", "starting_structure": "a calculated one from the Alexandria database"}, "values": {"mean_charges_e": {"Ca": 1.31, "Pd": -1.53, "In": -1.26}, "charges_of_unlike_sites_e": {"In1": -1.3, "In2": -1.21}, "mean_basin_volumes_Å3": {"Ca": 15.1, "Pd": 33.8, "In": 39.6}}, "ground_state": {"method": "r²SCAN", "program": "our DFT code", "energy_above_hull_meV_per_atom": 40, "magnetic_order": "none"}, "run_times": {"this_property": ["Our DFT code, r²SCAN single point with Bader charges (10 atoms, 507 k-points): 23 s on 4 vCPUs (AMD EPYC)."]}}